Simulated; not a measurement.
{"formula": "Pd6AuTe", "space_group": "Fm-3m", "property": "relaxed structure and formation energy", "method": {"name": "r²SCAN", "program": "dft", "known_error": "On alloys and other crystals with few anions or none in our tests, it missed measured formation enthalpies by 0.05 eV per atom and volumes by 1.5% on average. Its competing phases and elements may have used any of our builds. Put on one zero, their energies agreed within 0.13 meV per atom in nine of ten, but about one magnetic run in fifty ended in another state."}, "notes": ["A learned potential took the relaxation's first steps, and DFT finished it. No distortion of lower symmetry was looked for, except any that an order of spins or orbitals brings, so the crystal may be unstable against one.", "The values with spin–orbit coupling rest on a further run, with no atom moved. All the others leave it out.", "The hull is built from a list of measured and predicted phases of these elements, in the same method. Most of those were relaxed by a learned potential and then loosely by DFT, which in a few left the potential's cell as it was.", "In our tests the cohesive energies of 22 transition metals missed by 0.4 eV per atom on average, and a compound carries its elements' errors in proportion.", "The states at the Fermi level are averaged over about 0.1 eV.", "The formation energy is relative to fcc Pd (ferromagnetic in r²SCAN, unlike the real metal; the moments lower that metal by about 10 meV per Pd atom), fcc Au and trigonal Te.", "Our list of phases has no other structure of this formula, so none was compared."], "values": {"formation_energy_eV_per_atom": -0.15, "energy_above_hull_meV_per_atom": 34, "cohesive_energy_eV_per_atom": 3.94, "band_gap_eV": 0.0, "states_at_fermi_level_per_eV_per_atom": 0.84, "unenhanced_sommerfeld_coefficient_mJ_per_K2_per_mol_of_atoms": 1.98, "density_g_per_cm3": 12.48, "volume_Å3_per_atom": 16.02, "magnetic_order": "none", "formation_energy_with_spin_orbit_eV_per_atom": -0.146, "band_gap_with_spin_orbit_eV": 0.0, "states_at_fermi_level_with_spin_orbit_per_eV_per_atom": 0.85, "dimensions_of_bonding": 3, "is_polar": false, "nearest_neighbours_Å": {"Pd–Au": 2.83, "Pd–Te": 2.83}, "neighbours": {"Pd": "2 Au at 2.83 Å, 8 Pd at 2.83 Å and 2 Te at 2.83 Å", "Au": "12 Pd at 2.83 Å [cuboctahedron]", "Te": "12 Pd at 2.83 Å [TePd₁₂ cuboctahedron]"}, "lowest_mixture_of_other_formulas": [{"formula": "Pd5Te", "space_group": "C2/m", "share_of_atoms": 0.75, "formation_energy_eV_per_atom": -0.208, "structure_is_by_analogy": true}, {"formula": "PdAu", "space_group": "I4_1/amd", "share_of_atoms": 0.25, "formation_energy_eV_per_atom": -0.111, "structure_is_from": "our own calculations"}], "energy_above_that_mixture_meV_per_atom": 34}, "structure": {"cell": {"a": 8.003}, "sites": [["Pd", "24d", 0, 0.25, 0.25], ["Au", "4a", 0, 0, 0], ["Te", "4b", 0.5, 0.5, 0.5]], "relaxed_in": "r²SCAN", "before_relaxation": {"source": "a calculated one, made by putting other elements into a structure from the Materials Project or the Crystallography Open Database and relaxing it with the learned potential PET-OMat", "space_group": "Fm-3m", "cell": {"a": 8.059}, "sites": [["Pd", "24d", 0, 0.25, 0.25], ["Au", "4a", 0, 0, 0], ["Te", "4b", 0.5, 0.5, 0.5]]}}, "notes_on_the_results": {"notes": ["No lower state came from starting with parallel or opposed spins."]}, "run_times": {"relaxation_and_ground_state": ["The learned potential PET-MAD, first guess at the structure, which DFT may not use (8 atoms): 12 s on 4 vCPUs (AMD EPYC).", "r²SCAN single point, 12 runs: from 5 s (8 atoms, 7×7×7 k-mesh, light settings) to 1.7 min (16 atoms, 216 k-points, spin-polarised, light settings) on 4 vCPUs, summing to 4.7 min.", "r²SCAN relaxation (8 atoms, 7×7×7 k-mesh, 3 steps): 15 s on 4 vCPUs (Intel Xeon Platinum 8259CL).", "r²SCAN single point with band energies (8 atoms, 7×7×7 k-mesh, bands at 72 k-points): 14 s on 4 vCPUs (Intel Xeon Platinum 8488C).", "r²SCAN single point with density of states (8 atoms, 5×5×5 k-mesh, 10×10×10 k-mesh for the density of states): 9 s on 4 vCPUs (AMD EPYC).", "r²SCAN+SOC single point with density of states (8 atoms, 5×5×5 k-mesh, 10×10×10 k-mesh for the density of states): 15 s on 4 vCPUs (AMD EPYC 9R45).", "Together these used 23 vCPU-minutes."]}}